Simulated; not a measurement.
{"fragment": "cyclo[CH(SiCl3)CHCHCHCH]", "formula": "SiC5H5Cl3", "face": "CsCl-type RuSi(110)", "about": "Part of a network of reactions for the thermal atomic layer deposition of RuSi on itself. The slab was cut from the crystal at rev-vdW-DF2's lattice (a = 2.931 Å), and is 6.3 Å thick, with its lowest 50% of atoms held and Ru and Si outermost. In rev-vdW-DF2 it had the lowest surface energy of 8 endings of 5 low-index faces that aren't polar, each in its smallest cell, at chemical potentials midway between those of the film's equilibria with its two neighbouring solids. In rev-vdW-DF2's tests of this slab with Cl, CO and an adatom, a finer k-mesh than the energies' moved an energy of adsorption by up to 0.03 eV (1.5%), a wider cell (where the site was the same) by 0.02 eV (1.1%), and more held layers by 0.04 eV (2.2%), where the percentages are of those energies' mean size. The film is taken to be this form of the crystal, though it may grow in another, or be amorphous.", "method": "Plane-wave PAW DFT. rev-vdW-DF2 made the structures and vibrations, from starts that learned potentials proposed, and r²SCAN+rVV10, optB88-vdW and RPBE are single points on those structures. optB88-vdW is close kin to rev-vdW-DF2, so their agreement shows little, and RPBE has no dispersion, so it binds large fragments too weakly. A star marks what is adsorbed. Each fragment is alone in its cell on a clean face, where a film that grows is crowded and rough. Energies are electronic, with no zero-point energy unless they say so. The slab is Ru32Si32, with its lowest 32 atoms held, in a cell of 0.97 nm² by 25 Å, with a dipole correction. Its k-mesh is 2×2 shifted for structures and 3×3 for energies, which are extrapolated from a Gaussian smearing of 0.2 eV. Each energy had a search for lower electronic states. rev-vdW-DF2's also tested for a magnet, and the other methods have spin only where it found one. Free molecules and solids were relaxed in rev-vdW-DF2 too, in cells and meshes of their own, and each method has one cutoff for them and the slab. Atoms count as bonded within 1.22 times the sum of their covalent radii plus 0.1 Å, and hollows of different stacking aren't told apart. Wavenumbers are with the slab held still, so by the reduced mass the stretch of a bond to one of its atoms is too low, by up to about half where that atom is much the lighter.", "search": "The learned potential PET-MAD relaxed 112 starts, which were made by bringing the free molecule down onto the face, so a form that lies behind a barrier isn't among them. It then tried 96 changes to the lowest. Another learned potential relaxed 144 more starts. DFT relaxed 5 of the proposed structures.", "known_errors": ["Against 9 binding energies of H, O and small molecules on Ru, Rh and Ir, derived from measurements, the mean absolute error was 0.33 eV (29% of the mean size) in rev-vdW-DF2, 0.49 (43%) in r²SCAN+rVV10, 0.33 (29%) in optB88-vdW and 0.29 (25%) in RPBE. In rev-vdW-DF2, all of them were too strong. RPBE's error is mostly that of NH₃ and two alkanes, which it binds too weakly or not at all. In rev-vdW-DF2, 7 differences between them of over 0.2 eV (0.61 on average) were 25% off, and 100% had the right sign. So rev-vdW-DF2 missed our pass mark (0.2 eV and 25%, with differences under 50% off and 85% right in sign). Trends between faces are barely tested. No measured case had a halogen, a precursor or a large ligand, or was on Mo or a compound.", "A random 75 early fragments were searched again, about three times as hard and from another seed. In rev-vdW-DF2 that found a state over 0.1 eV lower (3% of a mean formation energy) in 6 of them, by at most 0.8 eV. The larger ones among them had had about 50 to 65 starts on PET-MAD, where later ones have 112."], "adsorption_energy_eV": {"reaction": "cyclo[CH(SiCl3)CHCHCHCH](g) → cyclo[CH(SiCl3)CHCHCHCH]*", "rev-vdW-DF2": -1.44, "r²SCAN+rVV10": -1.54, "optB88-vdW": -1.36, "RPBE": 0.04, "range": "1.58 eV, 144% of their mean size (0.18 eV without RPBE)", "signs": "differ, but only by RPBE's"}, "formation_energy_eV": {"reaction": "3 HCl(g) + SiH4(g) + 5 CH4(g) → cyclo[CH(SiCl3)CHCHCHCH]* + 11 H2(g)", "rev-vdW-DF2": 2.0, "r²SCAN+rVV10": 2.54, "optB88-vdW": 1.96, "RPBE": 4.56, "range": "2.60 eV, 94% of their mean size (0.58 eV without RPBE)", "signs": "agree"}, "desorption": {"about": "Whole, by detailed balance with an ideal gas, assuming that every collision sticks with no barrier, on 15 sites a nm². It may react sooner. The adsorbate's atoms vibrate harmonically on a rigid slab, with imaginary modes and those under 50 cm⁻¹ raised to that, which understates the entropy of what is loosely bound.", "°C": [200, 300, 400], "rev-vdW-DF2_zero_point_change_on_adsorbing_eV": 0.03, "free_energy_of_adsorption_at_10_Pa_eV": {"rev-vdW-DF2": [0.06, 0.36, 0.67], "r²SCAN+rVV10": [-0.04, 0.26, 0.56], "optB88-vdW": [0.15, 0.45, 0.75]}, "log10_rate_constant_per_s": {"rev-vdW-DF2": [4.4, 6.9, 8.7], "r²SCAN+rVV10": [3.3, 6.0, 7.9], "optB88-vdW": [5.3, 7.7, 9.3], "range": [2.0, 1.7, 1.4]}, "unbound_at_this_structure_or_too_weakly_bound_for_a_rate_in": ["RPBE"]}, "in_rev-vdW-DF2": {"bonded": "C to 1 Ru (×4)", "bonds_to_the_slab_Å": {"C7–Ru(s)": [2.32], "C9–Ru(s)": [2.29], "C11–Ru(s)": [2.29], "C13–Ru(s)": [2.32]}, "own_bonds_Å": {"Cl1–Si2": 2.05, "Si2–Cl3": 2.05, "Si2–Cl4": 2.05, "Si2–C5": 1.89, "C5–C7": 1.52, "C7–C9": 1.42, "C9–C11": 1.49, "C5–C13": 1.52, "C11–C13": 1.42}, "bader_charge_e": -0.26, "bader_charges_e": {"Cl1": -0.73, "Si2": 2.79, "Cl3": -0.73, "Cl4": -0.73, "C5": -0.66, "C7": -0.12, "C9": -0.13, "C11": -0.13, "C13": -0.12}, "work_function_eV": {"clean": 5.14, "with_it": 4.82}, "d_band_centre_of_the_bonded_atoms_when_clean_eV": -1.33, "largest_move_of_a_slab_atom_Å": 0.2, "wavenumbers_cm-1": "21 23 26 81 83 88 141 150 158 203 232 239 314 362 410 519 568 569 593 736 741 784 795 810 867 907 942 961 964 1054 1061 1140 1171 1229 1299 1336 1382 2828 3085 3090 3098 3103", "poses_and_their_eV_above_it_on_the_structures_mesh": [["C to 1 Ru (×4)", 0.0], ["C to 1 Ru (×2)", 0.38], ["C to 1 Ru (×3); C to 1 Si", 0.43]], "structure_Å": "Cl1 0.00 0.00 5.00; Si2 -1.85 -0.73 4.51; Cl3 -1.94 -2.72 5.01; Cl4 -3.28 0.29 5.57; C5 -2.10 -0.56 2.65; H6 -1.26 -1.16 2.25; C7 -2.11 0.91 2.28; H8 -1.34 1.59 2.66; C9 -3.46 1.32 2.11; H10 -3.85 2.29 2.42; C11 -4.32 0.10 2.11; H12 -5.37 0.14 2.42; C13 -3.49 -1.04 2.28; H14 -3.87 -1.99 2.66; Ru(s) -2.47 1.45 0.05; Ru(s) -4.12 -0.88 0.05"}, "run_times": ["a search for a fragment's poses with the learned potential PET-MAD (78 atoms): 462 s on 16 vCPUs (AMD EPYC).", "relaxations with a learned potential, and not DFT (78 atoms): 28 s on one shared H100.", "rev-vdW-DF2 relaxation of a slab, 6 runs (64 to 78 atoms): 22 to 479 s each on 16 vCPUs (AMD EPYC, Intel Xeon).", "rev-vdW-DF2 single point on a slab, with a search for lower electronic states, 3 runs (64 to 78 atoms): 13 to 648 s each on 16 vCPUs (AMD EPYC, Intel Xeon).", "r²SCAN+rVV10 single point on a slab, with a search for lower electronic states, 2 runs (64 to 78 atoms): 79 to 329 s each on 16 vCPUs (AMD EPYC, Intel Xeon).", "optB88-vdW single point on a slab, with a search for lower electronic states, 2 runs (64 to 78 atoms): 22 to 33 s each on 16 vCPUs (AMD EPYC).", "RPBE single point on a slab, with a search for lower electronic states, 2 runs (64 to 78 atoms): 19 to 81 s each on 16 vCPUs (AMD EPYC, Intel Xeon).", "rev-vdW-DF2 force constants of an adsorbate by finite differences in the DFT code, 3 runs (78 atoms): 343 to 968 s each on 16 vCPUs (Intel Xeon)."]}